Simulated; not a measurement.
{"formula": "SrLaGa3", "space_group": "Cmcm", "property": "surface energy and work function", "of": {"face": "(0 1 0)", "termination": "Sr, with Ga at 1.04 Å beneath it as cut"}, "method": {"name": "r²SCAN on a slab", "program": "dft", "known_error": "In our r²SCAN tests, work functions were 0.2 eV too low on average and up to 0.7 (37 faces of 16 crystals), and five elements' mean surface energies within 21% of measurement; compounds' are untested."}, "notes": ["The surface stress is rough: in our test on one face of a metal, it went from 0.8 to 1.9 N/m with the mesh and the thickness.", "The cut breaks 20.5 Sr–Sr (4.11 Å) and 10.2 Sr–Ga (3.71 Å) bonds per nm², for the two new faces together.", "The slab is bare and stoichiometric. A learned potential (PET-OMat) chose its cut and starting positions, from which r²SCAN relaxed it. A reconstruction may have been missed, and no other thickness was tried."], "caution": "Some of these results are doubtful; see the notes after them.", "structure": {"cell": {"a": 4.526, "b": 27.284, "c": 4.322}, "sites": [["Sr", "4c", 0, 0.201, 0.25], ["La", "4c", 0, 0.9323, 0.25], ["Ga", "4c", 0, 0.3371, 0.25], ["Ga", "4c", 0, 0.523, 0.25], ["Ga", "4c", 0, 0.6138, 0.25]], "relaxed_in": "r²SCAN", "starting_structure": "a calculated one from the Alexandria database", "slab": {"atoms": 10, "thickness_A": 13.6, "surface_cell": {"a": 4.32, "b": 4.53, "gamma": 90.0}}}, "values": {"surface_energy_J_per_m2": 0.35, "work_function_eV": 2.28, "tensile_surface_stress_averaged_over_directions_N_per_m": 0.8, "outer_atoms_move_out_from_slab_middle_A": {"Sr": 0.0}}, "ground_state": {"method": "r²SCAN", "program": "dft", "energy_above_hull_meV_per_atom": 11, "magnetic_order": "none"}, "notes_on_the_results": {"notes": ["The atoms of so soft a crystal can stay where the learned potential left them, with forces under the limit, so the outer atoms' moves are unsure."]}, "run_times": {"this_property": ["The learned potential PET-OMat, first guess at the structure, which DFT may not use (10 atoms): 8 s on 4 vCPUs (AMD EPYC).", "The learned potential PET-OMat, screening and relaxations of candidate slabs, 3 runs (at most 112 atoms): from 59 s (1 face) to 3.1 min (14 faces) on 16 vCPUs, summing to 5.5 min.", "r²SCAN relaxation in a fixed cell (10 atoms, 72 k-points, cell with vacuum, 4 steps): 32 s on 4 vCPUs (AMD EPYC).", "r²SCAN single point, 2 runs (10 atoms): 34 s (156 k-points, cell with vacuum) and 93 s (780 k-points) on 4 vCPUs (Intel Xeon).", "r²SCAN relaxation in a fixed cell, 4 runs (30 atoms, 27 k-points, cell with vacuum): from 57 s (6 steps) to 2.3 min (9 steps) on 16 vCPUs, summing to 5.5 min.", "r²SCAN single point, 6 runs: from 26 s (10 atoms, 780 k-points) to 2.2 min (30 atoms, 52 k-points, cell with vacuum) on 16 vCPUs, summing to 6.2 min.", "Together these used 4.8 vCPU-hours.", "These runs were for 5 cuts of its faces together."]}}